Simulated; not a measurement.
{"formula": "Er4Rh7Sb6", "space_group": "Im-3m", "property": "optical response and colour of a metal", "method": {"name": "r²SCAN", "program": "our DFT code", "known_error": "In our tests on 21 metals, its reflectance near 633 nm missed the measured one by 4 percentage points in the median, but by 19 to 28 in copper, TiN and AuAl₂, and in an earlier test by 38 in VN."}, "notes": ["The spectrum is that of independent particles, without local fields or spin–orbit coupling. The free electrons' damping isn't calculated, but taken as 0.1 eV. The transitions between bands are smeared by 0.1 eV, and their lifetimes, which would smooth peaks and dips, are left out.", "A reflectance is a flat surface's at normal incidence, and the colour is that of its mirror reflection in daylight. They and ε are means over polarisations. The film is free-standing and has that mean ε, and the sunlight is AM1.5G. The sphere is far smaller than the wavelength, and a value for a range is a mean over photon energy.", "The 4f electrons of Er are held in the core, so every transition from or to them is missing.", "The lowest plasmon is taken as the first energy at which ε₁ rises through zero with an ε₂ under 2, or under 5 if that zero is sharp. The strongest peak of energy loss can lie far higher. Over 8 eV ε₁ often grazes zero, so the plasmon can be many eV wide, and another zero could have counted. Its energy hasn't been tested against measurement.", "The remaining notes are on the crystal's structure and ground state.", "Er is calculated as trivalent, with its 4f electrons held in the core, so their moment and levels are left out. Its PAW file is pslibrary's, regenerated with an added f projector that was set by agreement with VASP.", "The ground state's values with spin–orbit coupling are our DFT code's without it, plus the changes that VASP finds in r²SCAN, since our DFT code can't add it with our PAW files that hold 4f electrons in the core."], "structure": {"cell": {"a": 8.694}, "sites": [["Er", "8c", 0.25, 0.25, 0.25], ["Rh", "2a", 0, 0, 0], ["Rh", "12d", 0.25, 0, 0.5], ["Sb", "12e", 0.317, 0, 0]], "relaxed_in": "r²SCAN", "starting_structure": "a calculated one from the Open Quantum Materials Database"}, "values": {"unscreened_plasma_energy_of_free_electrons_eV": 2.56, "lowest_plasmon_eV": 15.91, "interband_onset_eV": null, "reflectance_percent": {"450 nm": 43, "550 nm": 51, "633 nm": 54, "650 nm": 54}, "permittivity_at_633_nm": {"ε1": 1.5, "ε2": 22}, "interband_ε2": {"0.5 eV": 33, "0.75 eV": 39, "1 eV": 27, "1.25 eV": 26, "1.5 eV": 22, "2 eV": 21, "3 eV": 12, "5 eV": 9.1}, "colour_CIELAB": {"L*": 77, "a*": -1, "b*": 8, "C*": 8}, "sunlight_absorbed_by_an_opaque_piece_percent": 48, "daylight_through_a_10_nm_film_percent": 26, "absorption_of_a_small_sphere_in_water_um2_per_um3": {"400 to 700 nm": 16, "700 to 1350 nm": 4.9}, "mean_interband_ε2_from_800_to_2500_nm": 30}, "ground_state": {"method": "r²SCAN", "program": "our DFT code", "energy_above_hull_meV_per_atom": 0, "magnetic_order_without_4f_moments": "none"}, "notes_on_the_results": {"notes": ["The mean ε₁ first rises through zero at 0.50 eV, but with an ε₂ of 38 that is too damped to count as a plasmon. The lowest zero that is sharp, or has little loss, is the plasmon at 15.91 eV.", "The mean ε₂ of the transitions between bands is already over 1 at 0.3 eV, the lowest energy that is looked at, so no onset is given. A clear window, in which it stays under 1 just above the plasmon, is looked for only where the plasmon lies under 5 eV.", "The absorption of a small sphere of it in water has no strong, clear peak between 0.5 and 5 eV, but rises to 48 μm² per μm³ by 5 eV. The sphere's plasmon needs ε₁ near −3.5 and a small ε₂."]}, "run_times": {"this_property": ["Our DFT code, r²SCAN single point with independent-particle optics (17 atoms, 6×6×6 k-mesh, 278 bands, k·p interpolation between the k-points): 2.5 min on 4 vCPUs (AMD EPYC)."]}}